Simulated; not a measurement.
{"formula": "Ca5Al2Sb6", "space_group": "Pbam", "property": "point defect", "of": {"defect": "C on Sb's site", "site": ["Sb", "4g", 0.1612, 0.8212, 0]}, "method": {"name": "r²SCAN+rVV10 supercell at one k-point, searched from several starting structures in PBEsol, corrected for its size, and set against HSE06's band edges", "program": "VASP 6.6.1, with our DFT code for the band edges and the permittivity, and pydefect 0.10.1 for the correction", "known_error": "Twenty-four acceptors' levels were 0.26 eV from measured ones on average, and mostly too deep; formation energies were 0.5 eV off for Schottky and Frenkel pairs, nearly all in halides, and a like calculation of neutral oxygen vacancies was 0.8 eV off."}, "notes": ["Only the nearest neighbours are listed, so longer bonds may be left out."], "caution": "Some of these results are doubtful; see the notes after them.", "values": {"host_band_gap_eV": 0.63, "stable_charges": [0, -1], "further_charges_may_be_stable": true, "transition_levels": [{"charges": "0/-1", "above_valence_band_eV": null, "below_conduction_band_eV": null}], "formation_energy_with_fermi_level_at_valence_band_top_eV": {"0": null, "-1": 3.27}, "formation_energy_with_fermi_level_in_mid_gap_eV": 2.96, "growth_for_these_energies": {"favours_the_defect": "most", "chemical_potentials_from_elements_at_0_K_eV": {"C": 0.0, "Sb": -0.24}, "in_equilibrium_with": ["elemental C", "solid Al₄C₃ from the Materials Project", "solid Ca₁₄AlSb₁₁ from the Materials Project"]}}, "structure": {"cell": {"a": 12.033, "b": 14.018, "c": 4.456}, "sites": [["Ca", "2a", 0, 0, 0], ["Ca", "4g", 0.0922, 0.2477, 0], ["Ca", "4g", 0.1742, 0.513, 0], ["Al", "4h", 0.169, 0.7117, 0.5], ["Sb", "4g", 0.1612, 0.8212, 0], ["Sb", "4h", 0.0241, 0.4002, 0.5], ["Sb", "4h", 0.1562, 0.0939, 0.5]], "relaxed_in": "r²SCAN+rVV10", "starting_structure": "a calculated one from the Materials Project"}, "ground_state": {"method": "r²SCAN+rVV10", "program": "our DFT code", "energy_above_hull_meV_per_atom": 0, "magnetic_order": "none"}, "notes_on_the_results": {"notes": ["Charges from +1 to −1 were calculated, in a supercell of 78 atoms whose images lie 12.0 Å apart. There, at one mean-value k-point, away from Γ, VASP relaxed twelve defect structures with PBEsol, and then, with r²SCAN+rVV10, the best at each charge that the defect held. A relaxation stops, often at its first step in the second functional, once it is predicted to gain under 4 meV more in the first or 8 meV in the second, and that gain is counted. One that runs out of steps may have up to 50 meV left. The size correction (after Kumagai and Oba) uses a static permittivity of 15.3 to 18.9 by axis, from our DFT code's perturbation theory with r²SCAN. That functional gives this crystal a direct gap of only 0.39 eV, so the permittivity is a rough one, from a coarse k-mesh that avoids the points of high symmetry. Of three sites it is on the one that is lowest at a charge of −1, by 0.50 and 0.84 eV in PBEsol. Its other charges were started only there, and on another site its levels may differ.", "Aligned by the mean electrostatic potential, HSE06's valence-band top lies 0.15 eV below r²SCAN+rVV10's, and its conduction-band bottom 0.12 eV above r²SCAN+rVV10's, whose gap is 0.36 eV with the supercell's settings. These values leave out spin–orbit coupling, which narrows the ground state's gap by 0.06 eV. Unless it is said below, a deep level stays put while those edges move, so its depth changes by that edge's shift.", "The level (0/−1) isn't settled: at a charge of 0, the search for a trapped hole found only one that is spread over many atoms, whose depth this method can't give. It isn't known whether the defect can turn positive.", "At a charge of −1, it has 2 Al at 1.97 Å and 3 Ca at 2.57 to 2.81 Å, where Sb had 2 Al at 2.71 Å and 3 Ca at 3.14 to 3.20 Å, and lies 0.6 Å off the site, and one Ca atom has moved 1.0 Å towards the defect's site.", "These further numbers aren't settled. A state at a charge of 0 isn't counted, since a carrier might trap itself more deeply. If it is counted, then by r²SCAN+rVV10's own states, at +1, 0 and −1, (0/−1) lies 2.70 eV inside the valence band. A level so far inside a band says little of the defect, since one of its two states is then far from the lowest at its charge.", "These numbers aren't settled, and are only for information. With the Fermi level at the valence-band top, the formation energy came out at 3.25 eV or less at a charge of 0. A bound isn't a run's energy, but that of the next charge with a weakly bound carrier added.", "With the Fermi level at the valence-band top, the formation energy is 5.89 eV at a charge of +1. By these runs that charge is never stable, and in a larger cell the defect may not keep it.", "The remaining notes are on the crystal's structure and ground state.", "The ground state's band edges weren't searched for again with spin–orbit coupling, so its gap with that may be too wide.", "In r²SCAN+rVV10, a gap as narrow as this crystal's is often half the real one, or less."]}, "run_times": {"this_property": ["Our DFT code, r²SCAN single point, 2 runs (26 atoms): 22 s (12 k-points) and 56 s (81 k-points) on 4 vCPUs (Intel Xeon).", "Our DFT code, r²SCAN single point with band energies (26 atoms, 40 k-points, bands at 71 k-points): 4 s on one H100 GPU.", "Our DFT code, r²SCAN single point with band energies, 2 runs (26 atoms, 40 k-points): 28 s (bands at 12 k-points) and 73 s (bands at 7 k-points) on 4 vCPUs.", "Our DFT code, HSE06 single point with band energies (26 atoms, 12 k-points, bands at 2 k-points): 4.8 min on 32 vCPUs (Intel Xeon).", "Our DFT code, r²SCAN single point with band energies (26 atoms, 32 k-points, bands at 4 k-points): 11 s on 16 vCPUs (Intel Xeon).", "Our DFT code, r²SCAN DFPT permittivity and Born charges with their ground state (26 atoms, 12 k-points): 5.2 min on 16 vCPUs (AMD EPYC).", "Our DFT code, r²SCAN DFPT Γ-point phonons with their ground state (26 atoms, 12 k-points): 36 min on 16 vCPUs (Intel Xeon).", "pydefect, finite-size charge corrections, 11 runs: 2 to 4 s each on 4 vCPUs (AMD EPYC), summing to 33 s.", "Its runs, timed or not, include those on the perfect crystal, and any on an element, but not those behind its hull of competing phases."]}}